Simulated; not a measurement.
{"formula": "Cs3HIBr", "space_group": "P2_1/m", "property": "Bader charges", "method": {"name": "r²SCAN+rVV10, with Bader's analysis of the density", "program": "our DFT code", "known_error": "In our tests on over 100 crystals, our DFT code's and VASP's mean charges of an element differed by 0.01 e in the median, and by about 0.3 e at most, in perchlorates, where our DFT code's match a calculation with all the electrons."}, "notes": ["A Bader charge is not an oxidation state: in a salt it's usually smaller, and in an alloy it also counts how the atoms share the space.", "Our own script averages the atoms' charges, and gives any maximum of the density on a bond between two like atoms of a non-metal or metalloid to those atoms.", "The values leave out spin–orbit coupling.", "The remaining notes are on the crystal's structure and ground state.", "The gap in r²SCAN+rVV10 is typically 20 to 30% too narrow, by our tests."], "values": {"mean_charges_e": {"Cs": 0.8, "H": -0.75, "I": -0.82, "Br": -0.84}, "mean_basin_volumes_Å3": {"Cs": 40.5, "H": 18.0, "I": 63.6, "Br": 46.6}}, "structure": {"cell": {"a": 8.509, "b": 5.465, "c": 11.296, "beta": 102.89}, "sites": [["Cs", "2e", 0.0291, 0.25, 0.1573], ["Cs", "2e", 0.1912, 0.25, 0.5544], ["Cs", "2e", 0.5457, 0.25, 0.1994], ["H", "2e", 0.8786, 0.25, 0.3605], ["I", "2e", 0.6862, 0.25, 0.6696], ["Br", "2e", 0.2524, 0.25, 0.9136]], "relaxed_in": "r²SCAN+rVV10", "starting_structure": "a calculated one from the Alexandria database"}, "ground_state": {"method": "r²SCAN+rVV10", "program": "our DFT code", "energy_above_hull_meV_per_atom": 42, "magnetic_order": "none"}, "notes_on_the_results": {"notes": ["The basins leave out 2% of the cell, where the density is under 0.001 electrons per bohr³."]}, "run_times": {"this_property": ["Our DFT code, r²SCAN+rVV10 single point with Bader charges (12 atoms, 80 k-points): 30 s on 16 vCPUs (Intel Xeon)."]}}